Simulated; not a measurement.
{"formula": "Y3GaS6", "space_group": "Cmc2_1", "property": "point defect", "of": {"defect": "Y on Ga's site"}, "method": {"name": "HSE06 supercell at one k-point, with the atoms held where r²SCAN left them after a search in PBEsol, and corrected for its size", "program": "VASP 6.6.1, with our DFT code for the band gap and the permittivities, and pydefect 0.10.1 for the correction", "known_error": "This sort of defect wasn't checked systematically, but donors' levels deeper than 0.1 eV were 0.3 eV from measured ones on average, and anion vacancies' 0.5 eV."}, "notes": ["Charges from +2 to −2 were calculated, in a supercell of 60 atoms whose images lie 10.7 Å apart. There, at one mean-value k-point, away from Γ, VASP relaxed 17 defect structures with PBEsol, and then, with r²SCAN, the best at each charge that the defect held. A relaxation stops, often at its first step in the second functional, once it is predicted to gain under 4 meV more in the first or 8 meV in the second, and that gain is counted. One that runs out of steps may have up to 50 meV left. The size correction (after Kumagai and Oba) uses a static permittivity of 12.3 to 13.3 by axis.", "An electron that might trap itself beside it wasn't sought. This Y has its usual valence at a charge of 0, so at −2 the last electrons may be trapped on the host's atoms beside it. Only the nearest neighbours are listed, so longer bonds may be left out.", "The remaining notes are on the crystal's structure and ground state.", "The gap in r²SCAN is typically 20 to 30% too narrow, by our tests."], "caution": "Some of these results are doubtful; see the notes after them.", "structure": {"cell": {"a": 10.694, "b": 13.287, "c": 6.451}, "sites": [["Y", "4a", 0, 0.0984, 0], ["Y", "8b", 0.185, 0.4002, 0.0875], ["Ga", "4a", 0, 0.2996, 0.6251], ["S", "4a", 0, 0.2832, 0.2758], ["S", "4a", 0, 0.459, 0.7691], ["S", "8b", 0.1626, 0.03, 0.2928], ["S", "8b", 0.1647, 0.2331, 0.8025]], "relaxed_in": "r²SCAN", "starting_structure": "a calculated one from the Materials Project"}, "values": {"host_band_gap_eV": 3.1, "stable_charges": [0, -2], "further_charges_may_be_stable": true, "transition_levels": [{"charges": "0/-2", "above_valence_band_eV": 2.68, "below_conduction_band_eV": 0.42}]}, "ground_state": {"method": "r²SCAN", "program": "our DFT code", "energy_above_hull_meV_per_atom": 0, "magnetic_order": "none"}, "notes_on_the_results": {"notes": ["VASP then ran HSE06 on five of the defect's structures and on the perfect cell, with the atoms held. Those are the states that were stable in r²SCAN or might become so, and the hybrid hasn't tested any other charge. The valence-band top is the perfect cell's highest level, moved by r²SCAN's step from its k-point to the true top, and the gap of 3.1 eV is HSE06's by our DFT code.", "The study in r²SCAN has these doubts. A hole traps itself beside it by 0.05 eV, and in the perfect crystal by perhaps 0.28 eV, so the defect hardly binds it, and the energy and levels at a charge of +1 aren't counted. The hybrid ran only on its structures, so a level beside a charge of +1 isn't settled here either.", "As the Fermi level rises through the gap, the defect's charge goes from 0 to −2. (0/−2) lies 2.68 eV above the valence-band top and 0.42 eV below the conduction-band bottom. It takes more than one electron at once (negative U), and there the charge −1 lies 0.43 eV higher. No positive state was found to be stable in the gap (though the crossing (+1/0) lies only 0.09 eV inside the valence band).", "Counting from the valence-band top, the study from r²SCAN's energies, in the same gap, has (+1/0) at 0.05 eV; (0/−2) at 2.66 eV. That study's energy at a charge of +1 isn't plain r²SCAN's, whose self-interaction tends to spread a carrier. The trapped hole's energy is taken from its orbital, as calculated in the same structure without that carrier. Not all of that study's levels are settled.", "At a charge of 0, it has 4 S at 2.56 to 2.58 Å, where Ga had 4 S at 2.26 to 2.31 Å. At a charge of −2, it has 5 S at 2.59 to 2.85 Å, where Ga had 4 S at 2.26 to 2.31 Å, and lies 0.3 Å off the site, and one Ga atom has moved 0.8 Å off its site.", "HSE06 often makes so wide a gap too narrow, by a few tenths of an eV or, in the widest, by over 2 eV, so levels may lie further from one edge or both than is given, and one just inside the true gap may be missed."]}, "run_times": {"this_property": ["Our DFT code, r²SCAN single point (20 atoms, 24 k-points): 18 s on 4 vCPUs (AMD EPYC).", "Our DFT code, HSE06 single point with band energies (20 atoms, 36 k-points, bands at 3 k-points): 2.4 min on 32 vCPUs (AMD EPYC).", "Our DFT code, r²SCAN single point with band energies (20 atoms, 54 k-points, bands at 4 k-points): 39 s on 4 vCPUs (AMD EPYC).", "Our DFT code, r²SCAN DFPT Γ-point phonons, permittivity and Born charges with their ground state (20 atoms, 48 k-points, further k-points of its own for the field's response): 91 s on 16 vCPUs (AMD EPYC).", "pydefect, finite-size charge corrections, 28 runs: 2 to 4 s each on 4 vCPUs (AMD EPYC), summing to 71 s.", "Its runs, timed or not, include those on the perfect crystal, and the semilocal search for the defect's structures."]}}